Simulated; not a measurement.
{"formula": "Fe14RuIr", "space_group": "Cmmm", "property": "magnetocrystalline anisotropy and orbital moments", "method": {"name": "r²SCAN with spin–orbit coupling, in the projected form, by second variation, summed by tetrahedra, without the spins' canting", "program": "dft", "known_error": "On 20 ferromagnetic metals in our tests, given their measured structures and orders, it had the measured easy direction for 16 and the anisotropy constant within a factor of two for 10, but another order can reverse its sign. r²SCAN has no unique form for spins that can tilt. On 60 random magnets with small cells, in the DFT code but with smearing, older PAW data and coarser k-meshes, the spin–orbit part in its multicollinear form, which we trust less, differed from the projected form's by a median of 21%, and had the other sign for 6."}, "notes": ["These values belong to the calculated collinear order, which may well not be the real one, and another order would have others.", "The anisotropy field is 2K/M, the magnetic hardness is √(K/μ₀M²), and the bound on the energy product is for a coercivity as large as that field.", "With so heavy an element, second variation can be a third off a self-consistent result.", "The anisotropy is for 0 K, and includes the dipolar energy. We haven't tested the orbital moments against measurements.", "An element's sites are numbered as they come in the structure.", "The remaining notes are on the crystal's structure and ground state.", "r²SCAN puts the magnetic metals Cr, Fe and Co too low in energy beside many of their compounds, so one that has been made can seem unstable, most of all where that element is among its competing phases.", "The magnetic orders were compared without spin–orbit coupling, which is strong on Ru, and can change which is lowest.", "r²SCAN can give a metal moments that are too large, or that the real one lacks, and can choose the wrong order."], "structure": {"cell": {"a": 5.807, "b": 8.238, "c": 8.143}, "sites": [["Fe", "2a", 0, 0, 0], ["Fe", "2b", 0.5, 0, 0], ["Fe", "4e", 0.25, 0.25, 0], ["Fe", "4f", 0.25, 0.25, 0.5], ["Fe", "8n", 0, 0.2494, 0.246], ["Fe", "8o", 0.2519, 0, 0.2432], ["Ru", "2c", 0.5, 0, 0.5], ["Ir", "2d", 0, 0, 0.5]], "relaxed_in": "r²SCAN", "starting_structure": "a calculated one from the Alexandria database"}, "values": {"anisotropy_constant_MJ_per_m3": 0.61, "anisotropy_energy_meV_per_magnetic_atom": 0.053, "easy_axis": "c", "hard_axis": "a", "direction_is_clear_of_the_k_point_error": true, "anisotropy_field_T": 0.64, "magnetic_hardness_parameter": 0.37, "bound_on_the_energy_product_kJ_per_m3": 885, "spin_magnetisation_T": 2.37, "orbital_moments_μB": {"spins along c": {"Fe1": 0.043, "Fe2": 0.045, "Fe3": 0.047, "Fe4": 0.093, "Fe5": 0.05, "Fe6": 0.053, "Ru": 0.015, "Ir": 0.025}, "spins along b": {"Fe1": 0.052, "Fe2": 0.05, "Fe3": 0.048, "Fe4": 0.056, "Fe5": 0.052, "Fe6": 0.069, "Ru": 0.0, "Ir": 0.03}}}, "ground_state": {"method": "r²SCAN", "program": "dft", "energy_above_hull_meV_per_atom": 8, "magnetic_order": "ferromagnetic"}, "notes_on_the_results": {"notes": ["Spin–orbit coupling is added to the collinear state by second variation. In r²SCAN the spin moments within atomic spheres are Fe1 2.80, Fe2 2.77, Fe3 2.87, Fe4 2.94, Fe5 2.86, Fe6 2.88, Ru 0.80, Ir 0.65 μB. The magnetic atoms are taken to be those of Fe1, Fe2, Fe3, Fe4, Fe5 and Fe6.", "The easiest direction is c. Spins along b cost 0.053 meV per magnetic atom more, and along a, the hardest, 0.109. The barrier between the first two is K = 0.61 MJ/m³, to within about 0.07 from the k-points and how they are summed.", "In meV per magnetic atom, the energy along b less that along c is made of +0.059 from spin–orbit coupling in second variation with smearing, −0.007 from removing the smearing and +0.000 from the dipolar fields between the atoms (without a sample's shape). Half the change in each element's spin–orbit energy is Fe −0.071, Ru −0.008, Ir +0.129. That splits what two elements cause together equally between them, and would add up to the first part if second order were exact.", "Orbital moments are means over a site's atoms, projected on orthogonalised (Löwdin) atomic orbitals, in second variation, and positive where parallel to the atom's spin.", "The dipolar part is summed over the spin density of the run without spin–orbit coupling. It leaves out each atom's field on itself, taking an atom to be all the points that lie nearest to it.", "In its projected form, r²SCAN sees the spin density only along the direction that is being tested, so a tilt of the spins away from that direction has no exchange field. Symmetry lets the spins cant when they lie along some of these directions. The projected form leaves out the energy of that canting, which can exceed the whole anisotropy, and reverse its sign.", "The finest k-mesh has 6,912 points. The directions' energies are summed on it by tetrahedra, which have no smearing but converge more slowly with the k-mesh. The density, the spin and orbital moments and the elements' shares have a Gaussian smearing of 0.1 eV. The PAW data and the cutoff, of 627 eV, are the defaults of the DFT code."]}, "run_times": {"this_property": ["r²SCAN single point (16 atoms, 256 k-points, spin-polarised): 33 s on 8 vCPUs (Intel Xeon).", "NumPy and SciPy, dipolar sum over the spin density: 5 s on 8 vCPUs (Intel Xeon).", "r²SCAN single point with force-theorem magnetic anisotropy, continued from the converged state, 2 runs (16 atoms, 256 k-points, spin-polarised): 7.0 min (2,048-point k-mesh for the non-self-consistent bands) and 21 min (6,912-point k-mesh for the non-self-consistent bands) on 8 vCPUs (Intel Xeon).", "Together these used 3.8 vCPU-hours."]}}